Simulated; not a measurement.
{"formula": "InGa2Te3", "space_group": "C2/m", "property": "point defect", "of": {"defect": "N on Te's site", "site": ["Te", "4i", 0.1509, 0, 0.0534]}, "method": {"name": "HSE06 supercell at one k-point, with the atoms held where r²SCAN+rVV10 left them after a search in PBEsol, and corrected for its size", "program": "VASP 6.6.1, with our DFT code for the band gap and the permittivities, and pydefect 0.10.1 for the correction"}, "notes": ["Charges from +1 to −1 were calculated, in a supercell of 48 atoms whose images lie 10.9 Å apart. There, at one mean-value k-point, away from Γ, VASP relaxed 13 defect structures with PBEsol, and then, with r²SCAN+rVV10, the best at each charge that the defect held. A relaxation stops, often at its first step in the second functional, once it is predicted to gain under 4 meV more in the first or 8 meV in the second, and that gain is counted. One that runs out of steps may have up to 50 meV left. The size correction (after Kumagai and Oba) uses a static permittivity of 8.2 to 12.7 by axis. Of three sites it is on the one that is lowest at a charge of −1, by 0.19 and 0.38 eV in PBEsol. Its other charges were started only there, and on another site its levels may differ.", "Only the nearest neighbours are listed, so longer bonds may be left out.", "The remaining notes are on the crystal's structure and ground state.", "The gap in r²SCAN+rVV10 is typically 20 to 30% too narrow, by our tests."], "caution": "Some of these results are doubtful; see the notes after them.", "values": {"host_band_gap_eV": 1.61, "stable_charges": [1, 0, -1], "transition_levels": [{"charges": "+1/0", "above_valence_band_eV": 0.21, "below_conduction_band_eV": 1.4}, {"charges": "0/-1", "above_valence_band_eV": 0.24, "below_conduction_band_eV": 1.38}]}, "structure": {"cell": {"a": 17.896, "b": 4.152, "c": 10.808, "beta": 105.94}, "sites": [["In", "4i", 0.1398, 0, 0.4216], ["Ga", "4i", 0.243, 0, 0.2928], ["Ga", "4i", 0.4387, 0, 0.9159], ["Te", "4i", 0.1509, 0, 0.0534], ["Te", "4i", 0.1604, 0, 0.6903], ["Te", "4i", 0.4665, 0, 0.6842]], "relaxed_in": "r²SCAN+rVV10", "starting_structure": "a calculated one, made by putting other elements into a structure from the Materials Project or the Crystallography Open Database and relaxing it with the learned potential PET-OMat"}, "ground_state": {"method": "r²SCAN+rVV10", "program": "our DFT code", "energy_above_hull_meV_per_atom": 18, "magnetic_order": "none"}, "notes_on_the_results": {"notes": ["VASP then ran HSE06 on three of the defect's structures and on the perfect cell, with the atoms held. Those are the states that were stable in r²SCAN or might become so, and the hybrid hasn't tested any other charge. The valence-band top is the perfect cell's highest level, moved by r²SCAN's step from its k-point to the true top, and the gap of 1.6 eV is HSE06's by our DFT code. These values leave out spin–orbit coupling, which narrows the ground state's gap by 0.06 eV.", "As the Fermi level rises through the gap, the defect's charge goes from +1 to 0, then −1. (+1/0) lies 0.21 eV above the valence-band top and 1.40 eV below the conduction-band bottom. (0/−1) lies 0.24 eV above the valence-band top and 1.38 eV below the conduction-band bottom.", "Counting from the valence-band top, the study from r²SCAN+rVV10's energies, in the same gap, has (+1/0) at 0.01 eV; (0/−1) at 0.23 eV.", "At a charge of −1, it has 3 Ga at 1.93 Å, where Te had 3 Ga at 2.66 to 2.70 Å, and lies 0.8 Å off the site. At a charge of 0, with one unpaired electron and 69% of the atoms' spin on one In, three Te, one Ga and one N, it has 3 Ga at 1.90 to 1.94 Å, where Te had 3 Ga at 2.66 to 2.70 Å, and lies 0.9 Å off the site. At a charge of +1, it has 3 Ga at 1.88 to 2.07 Å, where Te had 3 Ga at 2.66 to 2.70 Å, and lies 1.7 Å off the site, and one In atom has moved 0.7 Å off its site.", "The charge 0 is stable by only 0.01 eV, which is within this method's error, so it may not be stable at all."], "on_the_method": {"known_error": "Only two deep acceptors' levels were checked, which were 0.06 and 0.13 eV deeper than measured."}}, "run_times": {"this_property": ["Our DFT code, r²SCAN single point, 2 runs (12 atoms): 10 s (24 k-points) and 35 s (120 k-points) on 4 vCPUs (Intel Xeon).", "Our DFT code, r²SCAN single point with band energies, 4 runs (12 atoms, 24 k-points): from 15 s (bands at 12 k-points) to 30 s (bands at 41 k-points) on 4 vCPUs (Intel Xeon), summing to 86 s.", "Our DFT code, HSE06 single point with band energies (12 atoms, 60 k-points, bands at 6 k-points): 4.6 min on 32 vCPUs (Intel Xeon).", "Our DFT code, r²SCAN single point with band energies (12 atoms, 60 k-points, bands at 4 k-points): 15 s on 4 vCPUs (Intel Xeon 6975P-C).", "Our DFT code, r²SCAN DFPT Γ-point phonons, permittivity and Born charges with their ground state (12 atoms, 60 k-points, further k-points of its own for the field's response): 2.4 min on 16 vCPUs (AMD EPYC).", "pydefect, finite-size charge corrections, 14 runs: 2 s each on 4 vCPUs, summing to 28 s.", "Its runs, timed or not, include those on the perfect crystal, and the semilocal search for the defect's structures."]}}